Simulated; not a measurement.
{"formula": "CaIrZn3", "space_group": "P4/nmm", "property": "Bader charges", "method": {"name": "r²SCAN, with Bader's analysis of the density", "program": "our DFT code", "known_error": "In our tests on over 100 crystals, our DFT code's and VASP's mean charges of an element differed by 0.01 e in the median, and by about 0.3 e at most, in perchlorates, where our DFT code's match a calculation with all the electrons."}, "notes": ["Sites are numbered by element in the order of the structure's list, and are given only where an element's atoms differ by 0.05 e or more.", "A Bader charge is not an oxidation state: in a salt it's usually smaller, and in an alloy it also counts how the atoms share the space.", "Our own script averages the atoms' charges, and gives any maximum of the density on a bond between two like atoms of a non-metal or metalloid to those atoms.", "Electrons between the atoms, as in an electride, count as an atom's unless the density has a maximum there.", "The values leave out spin–orbit coupling."], "structure": {"origin_choice": 2, "cell": {"a": 6.128, "c": 5.12}, "sites": [["Ca", "2a", 0.75, 0.25, 0], ["Ir", "2c", 0.25, 0.25, 0.2792], ["Zn", "2c", 0.25, 0.25, 0.804], ["Zn", "4e", 0, 0, 0.5]], "relaxed_in": "r²SCAN", "starting_structure": "a calculated one from the Open Quantum Materials Database"}, "values": {"mean_charges_e": {"Ca": 1.45, "Ir": -1.54, "Zn": 0.03}, "charges_of_unlike_sites_e": {"Zn1": -0.06, "Zn2": 0.07}, "mean_basin_volumes_Å3": {"Ca": 14.7, "Ir": 27.9, "Zn": 17.8}}, "ground_state": {"method": "r²SCAN", "program": "our DFT code", "energy_above_hull_meV_per_atom": 39, "magnetic_order": "none"}, "run_times": {"this_property": ["Our DFT code, r²SCAN single point with Bader charges (10 atoms, 448 k-points): 47 s on 4 vCPUs (AMD EPYC)."]}}